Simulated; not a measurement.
{"formula": "NaYbSe2", "space_group": "R-3m", "property": "Bader charges", "method": {"name": "r²SCAN, with Bader's analysis of the density", "program": "our DFT code", "known_error": "In our tests on over 100 crystals, our DFT code's and VASP's mean charges of an element differed by 0.01 e in the median, and by about 0.3 e at most, in perchlorates, where our DFT code's match a calculation with all the electrons."}, "notes": ["A Bader charge is not an oxidation state: in a salt it's usually smaller, and in an alloy it also counts how the atoms share the space.", "Our own script averages the atoms' charges, and gives any maximum of the density on a bond between two like atoms of a non-metal or metalloid to those atoms.", "Electrons between the atoms, as in an electride, count as an atom's unless the density has a maximum there.", "The values leave out spin–orbit coupling.", "The remaining notes are on the crystal's structure and ground state.", "r²SCAN binds trivalent Yb too weakly, by about 0.6 eV for each Yb atom beyond its usual error, and divalent YbCl₂ by 0.4, in our tests against measurement. It also puts Yb's filled 4f levels too high, which narrows the gap of a compound of divalent Yb or closes it.", "r²SCAN can give a metal moments that are too large, or that the real one lacks, and can choose the wrong order."], "caution": "The crystal's structure or ground state is in some doubt; see the notes after the results.", "structure": {"cell": {"a": 4.118, "c": 20.473}, "sites": [["Na", "3a", 0, 0, 0], ["Yb", "3b", 0, 0, 0.5], ["Se", "6c", 0, 0, 0.2427]], "relaxed_in": "r²SCAN", "starting_structure": "a measured one from the Crystallography Open Database"}, "values": {"mean_charges_e": {"Na": 0.86, "Yb": 1.77, "Se": -1.32}, "mean_basin_volumes_Å3": {"Na": 9.6, "Yb": 15.3, "Se": 37.7}}, "ground_state": {"method": "r²SCAN", "program": "our DFT code", "energy_above_hull_meV_per_atom": 11, "magnetic_order": "antiferromagnetic"}, "notes_on_the_results": {"notes": ["The remaining notes are on the crystal's structure and ground state.", "Learned potentials relaxed some other structures of this formula and put them higher, and DFT didn't calculate them, so one may still be lower.", "With an open 4f shell on Yb, the crystal may really have a gap: in our tests r²SCAN left none in NaYbS₂, to which HSE06 gave 2.2 eV."]}, "run_times": {"this_property": ["Our DFT code, r²SCAN single point with Bader charges (8 atoms, 1,024 k-points, spin-polarised): 87 s on 16 vCPUs (AMD EPYC)."]}}